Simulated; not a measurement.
{"molecule": "SeH(vinyl)", "what": "The cross section and rate for the ionisation of hydrido(vinyl)selenium by electrons, with its polarisability, in the gas", "formula": "C2H4Se", "ligands": {"vinyl": "vinyl"}, "about": "Each species is calculated as one molecule in vacuum, in its lowest form found. Molecules are chosen to fill series, and some have never been made.", "series": ["The ions of MH(vinyl), in the gas", "The ions of Se(vinyl)X, in the gas", "The ions of SeHX, in the gas", "The ions of SeH₂₋ₙ(vinyl)ₙ, in the gas"], "method": {"structure": "The lowest form found of the neutral, a singlet, from starts that the learned potential OrbMol-v2 proposed. It was relaxed in ωB97X-D3(BJ), in PySCF.", "cross_section": "The binary-encounter-Bethe (BEB) model of Kim and Rudd (Phys. Rev. A 50, 3954), a formula with no fitted constant, on the binding and kinetic energies of Hartree–Fock orbitals from PySCF 2.15.1. Those are in def2-TZVP. The level with the largest share (96%) of the orbital that ωB97X-D3(BJ)'s ion lacks is moved to ωB97M-V's vertical ionisation energy, as is any that lies above that, and the others keep Hartree–Fock's energies, which are often too deep. The rates depend strongly on those levels, so they're rougher than the peak. It's the total over all the ions that a collision gives, but leaves out excitation followed by autoionisation. Orbitals of like energies are listed together. Atoms beyond Ne have that basis uncontracted, and SBKJC core potentials, after Huo and Kim (Chem. Phys. Lett. 319, 576). Ionisation from those cores is left out.", "on_G₀W₀'s_levels": "The same sum, on ωB97X-D3(BJ)'s orbitals in that basis, with their binding energies from PySCF's G₀W₀ (density-fitted, by analytic continuation), and with no level moved. Each estimates a band of the photoelectron spectrum, without spin–orbit coupling, though beyond about 20 eV a real band often breaks up into satellites. Levels that DFT puts deeper than 40 eV only keep DFT's energies, and are marked so. A level's make-up is Löwdin's, in the free atoms' orbitals.", "dipole_and_polarisability": "ωB97M-V without its VV10 term, in PySCF, with all electrons in x2c-TZVPPall and diffuse functions. The polarisability is the electronic part alone, from the dipole in small static fields."}, "checks_against_measurements": ["On 13 measured peak cross sections of main-group molecules (etchants, CO2 and halides of Si, Ga, Ge and Sn), BEB on Hartree–Fock's levels is off by a mean of 1.54 Å² (20.6%), and it misses the limits that were set beforehand (20% in values, 50% in their differences, and 85% of those with the right sign). Its mean signed error is -9.8%, and its largest is 3.71 Å². Its differences between related molecules are 38% off, and 10 of the 11 that are clearly not zero have the right sign. On those 13, BEB on G₀W₀'s levels is off by 22.7%, and misses the limits too. On 7 more (alcohols, oxides of nitrogen and C2H2), which are too few to judge, the two are off by 12.5% and 20.6%, or 16.1% and 19.5% with a rough value for SiMe4.", "The rates, and the cross sections away from the peak, aren't checked.", "On 240 measured photoelectron bands up to 20 eV, of 50 small closed-shell molecules with no metal (matched in order), G₀W₀ is off by a mean of 0.24 eV (1.6%) and at most 1.0 eV, which passes the limit of 3% that was set beforehand. On 58 measured first bands of closed shells, many with heavy atoms, G₀W₀ is off by a mean of 0.15 eV (1.3%) and at most 0.5 eV, which passes the limit of 3% that was set beforehand. Radicals' aren't checked.", "On 16 measured polarisabilities (of hydrides, halides, three metallocenes and OsO4), ωB97M-V is off by a mean of 0.31 Å³ (3.6%), which passes the limit of 6% that was set beforehand, as do its trends. It had no case like this one, so this counts as unchecked."], "vertical_ionisation_energy_eV": {"ωB97M-V": 8.62, "PBE0-D3(BJ)": 8.54, "r²SCAN-D4": 8.5, "B2GP-PLYP-D3(BJ)": 8.6, "CCSD(T)": 8.74}, "Hartree–Fock_orbitals_[binding_eV,kinetic_eV,electrons]": [[8.6, 20.6, 2, "moved to the ionisation energy"], [11.9, 21.6, 2], [12.3, 22.9, 2], [13.8, 22.2, 2], [16.2, 28.6, 2], [17.3, 28.9, 2], [21.1, 30.2, 2], [25.4, 21.0, 2], [29.1, 35.4, 2], [306.2, 435.9, 4]], "BEB_cross_section_Å²": {"10 eV": 0.339, "12 eV": 0.83, "15 eV": 2.08, "20 eV": 4.17, "30 eV": 6.99, "50 eV": 9.08, "70 eV": 9.31, "100 eV": 8.81, "200 eV": 6.71, "500 eV": 3.81, "1000 eV": 2.28}, "its_peak": {"eV": 66, "Å²": 9.33}, "BEB_rate_coefficient_for_Maxwellian_electrons_m³_per_s": {"kT = 2 eV": {"value": 4.5e-16, "with_the_methods'_highest_and_lowest_ionisation_energies": [4.3e-16, 4.9e-16]}, "kT = 3 eV": {"value": 3e-15, "with_the_methods'_highest_and_lowest_ionisation_energies": [2.8e-15, 3.1e-15]}, "kT = 5 eV": {"value": 1.6e-14, "with_the_methods'_highest_and_lowest_ionisation_energies": [1.6e-14, 1.7e-14]}, "kT = 10 eV": {"value": 7.4e-14, "with_the_methods'_highest_and_lowest_ionisation_energies": [7.3e-14, 7.5e-14]}}, "on_G₀W₀'s_levels": {"G₀W₀_levels_[binding_eV,kinetic_eV,electrons,make-up]": [[8.7, 21.1, 2, "70% Se 4p, 29% C 2p"], [11.5, 23.2, 2, "72% C 2p, 25% Se 4p"], [11.9, 24.2, 2, "51% Se 4p, 25% C 2p"], [13.2, 23.1, 2, "40% H 1s, 30% Se 4p"], [15.1, 28.9, 2, "53% C 2p, 26% H 1s"], [16.0, 28.4, 2, "63% C 2p, 24% H 1s"], [19.1, 31.3, 2, "32% H 1s, 28% C 2p"], [22.3, 24.5, 2, "43% Se 4s, 21% C 2p"], [25.1, 32.2, 2, "52% C 2s, 21% Se 4s"], [280.1, 435.4, 4, "99% C 1s", "DFT's"]], "BEB_cross_section_Å²": {"10 eV": 0.322, "12 eV": 0.857, "15 eV": 2.21, "20 eV": 4.53, "30 eV": 7.63, "50 eV": 9.81, "70 eV": 10.0, "100 eV": 9.45, "200 eV": 7.17, "500 eV": 4.06, "1000 eV": 2.43}, "its_peak": {"eV": 64, "Å²": 10.0}, "BEB_rate_coefficient_for_Maxwellian_electrons_m³_per_s": {"kT = 2 eV": 4.7e-16, "kT = 3 eV": 3.1e-15, "kT = 5 eV": 1.7e-14, "kT = 10 eV": 8e-14}, "agreement": "Its first level, at 8.66 eV, is within 1% of ωB97M-V's vertical ionisation energy. Its peak is 8% above that on Hartree–Fock's levels, and its rate at kT = 3 eV is 6% above theirs."}, "in_ωB97M-V": {"dipole_moment_D": 0.7, "mean_polarisability_Å³": 8.28}, "atoms_in_ωB97X-D3(BJ)_Å": "Se 0.000 0.000 0.000; H -1.257 0.094 -0.743; C -1.458 2.209 1.161; C -0.368 1.458 1.151; H -1.557 3.020 1.874; H -2.280 2.048 0.472; H 0.445 1.637 1.849", "run_times": ["ωB97X-D3(BJ) relaxations of a neutral species, with its vibrations, and its single points in four functionals and with spin–orbit coupling, and its ions at that structure, its Hartree–Fock orbitals and its dipole in small fields, in PySCF (7 atoms): 167 s on 4 vCPUs (Intel Xeon).", "ωB97X-D3(BJ) single points of a neutral and its cation, with the neutral's Hartree–Fock orbitals and G0W0 levels, in PySCF (7 atoms): 31 s on 4 vCPUs (AMD EPYC)."]}